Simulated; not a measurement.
{"formula": "MgPd7Sb2", "space_group": "I4/mmm", "property": "Bader charges", "method": {"name": "r²SCAN, with Bader's analysis of the density", "program": "our DFT code", "known_error": "In our tests on over 100 crystals, our DFT code's and VASP's mean charges of an element differed by 0.01 e in the median, and by about 0.3 e at most, in perchlorates, where our DFT code's match a calculation with all the electrons."}, "notes": ["Sites are numbered by element in the order of the structure's list, and are given only where an element's atoms differ by 0.05 e or more.", "A Bader charge is not an oxidation state: in a salt it's usually smaller, and in an alloy it also counts how the atoms share the space.", "Our own script averages the atoms' charges, and gives any maximum of the density on a bond between two like atoms of a non-metal or metalloid to those atoms.", "Electrons between the atoms, as in an electride, count as an atom's unless the density has a maximum there.", "The values leave out spin–orbit coupling."], "values": {"mean_charges_e": {"Mg": 1.62, "Pd": -0.4, "Sb": 0.61}, "charges_of_unlike_sites_e": {"Pd1": -0.54, "Pd2": -0.26, "Pd3": -0.44}, "mean_basin_volumes_Å3": {"Mg": 5.5, "Pd": 19.0, "Sb": 18.8}}, "structure": {"cell": {"a": 4.022, "c": 21.753}, "sites": [["Mg", "2a", 0, 0, 0], ["Pd", "2b", 0, 0, 0.5], ["Pd", "4d", 0, 0.5, 0.25], ["Pd", "8g", 0, 0.5, 0.089], ["Sb", "4e", 0, 0, 0.3328]], "relaxed_in": "r²SCAN", "starting_structure": "a calculated one from the Alexandria database"}, "ground_state": {"method": "r²SCAN", "program": "our DFT code", "energy_above_hull_meV_per_atom": 51, "magnetic_order": "none"}, "run_times": {"this_property": ["Our DFT code, r²SCAN single point with Bader charges (10 atoms, 576 k-points): 27 s on 4 vCPUs (AMD EPYC)."]}}